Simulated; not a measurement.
{"formula": "LaSc(BO3)2", "space_group": "R-3", "property": "large polarons", "method": {"name": "r²SCAN, by Fröhlich's model and Feynman's solution of it, from the band masses, the Born charges and the vibrations at Γ", "program": "dft", "known_error": "In our tests on six simple semiconductors and halides, the electrons' coupling lay within 20% of the value that follows from measurements in five (listed by Devreese, arXiv:cond-mat/0004497) and was half of it in CuCl (whose measured phonon we took from memory), and holes, edges of d or f bands and compounds of Pb, Bi or Po weren't tested."}, "notes": ["Masses are in electron masses, at the polar phonons' energy from each band edge, and α is the Fröhlich coupling. The model leaves out short-range forces, which can trap a carrier whatever its α.", "Here k is in the reciprocal vectors of the cell that is given.", "The remaining notes are on the crystal's structure and ground state.", "The gap in r²SCAN is typically 20 to 30% too narrow, by our tests."], "caution": "Some of these results are doubtful; see the notes after them.", "structure": {"cell": {"a": 4.978, "c": 16.524}, "sites": [["La", "3a", 0, 0, 0], ["Sc", "3b", 0, 0, 0.5], ["B", "6c", 0, 0, 0.2413], ["O", "18f", 0.0379, 0.4145, 0.9101]], "relaxed_in": "r²SCAN", "starting_structure": "a calculated one, made by putting other elements into a structure from the Materials Project or the Crystallography Open Database and relaxing it with the learned potential PET-OMat"}, "values": {"electron_frohlich_coupling": null, "electron_polaron_binding_meV": null, "electron_polaron_mass_m_e": null, "hole_frohlich_coupling": 5.76, "hole_polaron_binding_meV": null, "hole_polaron_mass_m_e": null, "mean_longitudinal_polar_phonon_meV": 57}, "ground_state": {"method": "r²SCAN", "program": "dft", "energy_above_hull_meV_per_atom": 16, "magnetic_order": "none"}, "notes_on_the_results": {"notes": ["ε∞ is 3.46 and ε₀ is 17.1, and 1/ε∞ − 1/ε₀, as a mean over directions, is 0.231. The longitudinal polar modes that screen most lie between 16 and 168 meV. One mean stands for them only roughly.", "Electrons, at the zone-boundary point k = (0.5, 0, 0.5): the conductivity mass is 5.4, and α uses ⟨√m⟩² = 6.1. Summed over the polar modes, α is 9.49, and with a mean phonon of 57 meV the length √(ħ/2mω) is 3.3 Å. The polaron is bound by 705 meV, and its mass is 990. With the band's anisotropy, the coupling is taken to add to the polaron's mass as α = 11.01 would in a round band. By direction and band, the masses run from about 3.3 to 17 or more, so one mass stands for them only roughly. The polaron's binding and mass are unsure, since so strongly coupled a carrier may well trap itself and hop, which a large polaron's model doesn't describe. None of these numbers for the electrons counts as a value, since in r²SCAN another valley at a point near k = (0.01, 0, 0.03), or a flat stretch of the band, lies within 0.05 eV of their edge, and the model leaves that out.", "Holes, at the zone-boundary point k = (0, 0.5, 1): the conductivity mass is 2.1, and α uses ⟨√m⟩² = 2.3. Summed over the polar modes, α is 5.76, and with a mean phonon of 57 meV the length √(ħ/2mω) is 5.4 Å. The polaron is bound by 364 meV, and its mass is 17. By direction and band, the masses run from about 1.2 to 4.2 or more, so one mass stands for them only roughly. The polaron's binding and mass count as no value, since so strongly coupled a carrier may well trap itself and hop, which a large polaron's model doesn't describe. Another valley at Γ, 0.06 eV further from the gap, is left out."]}, "run_times": {"this_property": ["r²SCAN DFPT Γ-point phonons, permittivity and Born charges with their ground state (10 atoms, 81 k-points, further k-points of its own for the field's response): 21 s on 4 vCPUs (AMD EPYC 9R45).", "r²SCAN single point with band energies, 2 runs (10 atoms, 81 k-points, bands at 189 k-points): 6 s each on 16 vCPUs (AMD EPYC).", "r²SCAN single point with band energies, 3 runs (10 atoms, 81 k-points): from 5 s (bands at 3 k-points) to 6 s (bands at 14 k-points) on 4 vCPUs (AMD EPYC), summing to 17 s.", "Together these used 5.7 vCPU-minutes."]}}